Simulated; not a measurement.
{"pair": "Al–Ba", "atomic_numbers": [13, 56], "series": ["Short-range repulsion between Al and another atom", "Short-range repulsion between Ba and another atom"], "about": "The energy of two neutral atoms as they're pushed together, over that of the separate atoms in the same method. It sets how an ion scatters and slows in plasma etching, sputtering and implantation. Each value is that of the lowest electronic state found with the nuclei at rest. A real collision can be too fast to stay in that state, and can eject electrons, and in a solid the neighbours change the last few eV.", "method": "All-electron calculations in PySCF, spin-unrestricted, with scalar relativity (spin-free X2C), Gaussian nuclei, density fitting and no spin–orbit coupling. The basis is Dyall's uncontracted all-electron triple-zeta one, to which we added even-tempered diffuse functions, and d and f functions in its gaps. It has no counterpoise correction. Of the functionals, r²SCAN is the main one, and only ωB97M-V has a term for dispersion.", "search": "At each distance r²SCAN searched the spins and the numbers of filled σ, π, δ and φ orbitals, in the like double-zeta basis, with real orbitals and the symmetry C2v. It moved one electron at a time, tried the neighbouring distances' configurations and orbitals, and tried opposite spins on the two atoms. The other methods ranked up to twelve of its configurations within 2 eV of its lowest, in that basis. Its own lowest few and each of theirs were then run in the triple-zeta basis, where each method gives its lowest. They all start from r²SCAN's orbitals, so they can miss a state that it puts higher or lacks, as where Hartree–Fock would part the two spins further, or slide into another of the same symmetry. No solution's stability was tested, so one may be a saddle point, and too high. For each free atom, up to eight within 2 eV were run in every method. A d-block atom was also run from every high-spin filling of its s and d orbitals, and of their hybrids. Under about 100 eV, Hartree–Fock then made a like search of its own for the pair, and gives the lower of its two results. MP2 and CCSD(T) weren't run on that search's states.", "correlated_methods": "CCSD(T) is unrestricted MP2 in the triple-zeta basis, plus the difference between CCSD(T) and MP2 in the double-zeta one, without its highest empty orbitals. For the pair it's the lowest over the configurations that are lowest in r²SCAN, ωB97M-V or MP2. A run with an amplitude over 0.6 has broken down, and isn't counted, for the pair or for an atom. CCSD(T) also needs the same Hartree–Fock determinant in both bases. So under 100 eV it isn't given where a jump in the difference between their MP2 correlation energies suggests otherwise, as at about 0.2% of points. MP2 and CCSD(T) correlate the outer 31 of the 69 electrons, and are given only at distances where a gap still lies between those and the rest. In MP2 tests of four heavy pairs that freeze shallow shells, that raised the repulsion by up to 4% at 20 to 110 eV, and by up to 16% at a few eV.", "formulas": "ZBL, Kr–C and Molière aren't calculations of this pair. They're the general screened Coulomb formulas that simulators of sputtering and implantation use, with the last two on Firsov's screening length, as in SDTrimSP's manual (Mutzke et al., report IPP 2019-02).", "numerical_checks": "A sample of 89 pairs was searched again, about twice as widely. Atoms with open d shells are the hardest to search, and there is one such atom in 39 of those pairs, and two in 14. Of the sample's 1845 distances, the second search was over 0.05 eV lower at 5 (at worst by 0.08 eV, for Mg–La at 2.2 Å, or 4% of its energy of 2.11 eV), and the first at 4 (at worst by 0.12 eV, for Br–Zr at 2 Å, or 7.1% of its energy of -1.67 eV). At 24 test geometries of 12 pairs, a much finer grid, exact integrals on the same density, and dropping fewer nearly dependent functions each moved r²SCAN's repulsion by at most 0.004 eV, and at most 0.7%.", "lab_check": "This sort of pair hasn't been checked against measurements, which we have only for pairs of noble gases. Pairs of noble gases missed our check against 26 curves of 14 pairs, which were fitted to the scattering of fast beams between 1954 and 1974, and mostly come from one review (Leonas, Sov. Phys. Usp. 15, 266 (1973)). At the middles of those curves, from 0.4 to 78 eV, r²SCAN's closest approach is off by a mean 5.4% (the mark was 5%, the signed mean is +3.7% and the worst 13%), CCSD(T)'s by 5.4% and the ZBL formula's by 9.7%. In its changes between pairs, of a mean 0.61 Å, r²SCAN is off by 21% (the mark was a third), with the right sign in 219 of the 222 over 0.1 Å.", "doubts": ["Some of these results are doubtful; see the notes after them."], "free_atoms_in_r²SCAN": {"Al": {"spin": 1, "highest_filled_level_eV": -3.33}, "Ba": {"spin": 0, "highest_filled_level_eV": -3.21}}, "energies_eV": [{"distance_Å": 0.25, "r²SCAN": 7651.2, "LDA": 7633.6, "PBE0": 7649.3, "ωB97M-V": 7653.6, "Hartree–Fock": 7667.3, "MP2": 7661.3, "CCSD(T)": 7662.4, "ZBL": 7806.3, "Kr–C": 7582.8, "Molière": 7575.5}, {"distance_Å": 0.3, "r²SCAN": 5097.6, "LDA": 5082.1, "PBE0": 5096.2, "ωB97M-V": 5100.4, "Hartree–Fock": 5113.2, "MP2": 5107.4, "CCSD(T)": 5108.2, "ZBL": 5078.1, "Kr–C": 4958.9, "Molière": 5126.0}, {"distance_Å": 0.35, "r²SCAN": 3499.9, "LDA": 3486.2, "PBE0": 3498.7, "ωB97M-V": 3502.6, "Hartree–Fock": 3515.2, "MP2": 3509.3, "ZBL": 3446.8, "Kr–C": 3376.7, "Molière": 3630.2}, {"distance_Å": 0.4, "r²SCAN": 2456.1, "LDA": 2444.0, "PBE0": 2455.4, "ωB97M-V": 2458.8, "Hartree–Fock": 2472.2, "MP2": 2464.4, "CCSD(T)": 2465.6, "ZBL": 2418.6, "Kr–C": 2371.4, "Molière": 2654.8}, {"distance_Å": 0.45, "r²SCAN": 1776.7, "LDA": 1765.4, "PBE0": 1776.5, "ωB97M-V": 1779.3, "Hartree–Fock": 1793.8, "MP2": 1784.0, "CCSD(T)": 1785.5, "ZBL": 1743.1, "Kr–C": 1707.0, "Molière": 1987.1}, {"distance_Å": 0.5, "r²SCAN": 1325.8, "LDA": 1316.4, "PBE0": 1325.9, "ωB97M-V": 1328.5, "Hartree–Fock": 1341.5, "MP2": 1332.9, "CCSD(T)": 1334.3, "ZBL": 1284.1, "Kr–C": 1254.3, "Molière": 1513.1}, {"distance_Å": 0.6, "r²SCAN": 789.3, "LDA": 781.9, "PBE0": 789.3, "ωB97M-V": 791.1, "Hartree–Fock": 801.9, "MP2": 794.9, "CCSD(T)": 795.9, "ZBL": 733.8, "Kr–C": 711.5, "Molière": 909.7}, {"distance_Å": 0.7, "r²SCAN": 480.5, "LDA": 474.7, "PBE0": 480.8, "ωB97M-V": 482.2, "Hartree–Fock": 491.0, "MP2": 484.7, "CCSD(T)": 485.4, "ZBL": 441.8, "Kr–C": 425.1, "Molière": 565.3}, {"distance_Å": 0.8, "r²SCAN": 300.8, "LDA": 297.0, "PBE0": 301.6, "ωB97M-V": 302.8, "Hartree–Fock": 308.8, "MP2": 304.4, "CCSD(T)": 305.0, "ZBL": 276.5, "Kr–C": 264.0, "Molière": 359.3}, {"distance_Å": 0.9, "r²SCAN": 198.5, "LDA": 195.9, "PBE0": 199.4, "ωB97M-V": 200.5, "Hartree–Fock": 204.7, "MP2": 201.5, "CCSD(T)": 202.0, "ZBL": 178.3, "Kr–C": 168.9, "Molière": 232.2}, {"distance_Å": 1.0, "r²SCAN": 138.0, "LDA": 135.9, "PBE0": 138.8, "ωB97M-V": 139.7, "Hartree–Fock": 142.9, "MP2": 140.5, "CCSD(T)": 140.7, "ZBL": 117.8, "Kr–C": 110.5, "Molière": 152.0}, {"distance_Å": 1.1, "r²SCAN": 99.07, "LDA": 97.47, "PBE0": 99.6, "ωB97M-V": 100.5, "Hartree–Fock": 103.3, "MP2": 100.9, "CCSD(T)": 101.0, "ZBL": 79.46, "Kr–C": 73.54, "Molière": 100.5}, {"distance_Å": 1.2, "r²SCAN": 71.21, "LDA": 69.8, "PBE0": 71.64, "ωB97M-V": 72.5, "Hartree–Fock": 75.01, "MP2": 72.79, "CCSD(T)": 72.93, "ZBL": 54.59, "Kr–C": 49.61, "Molière": 66.98}, {"distance_Å": 1.3, "r²SCAN": 50.68, "LDA": 49.24, "PBE0": 50.95, "ωB97M-V": 51.51, "Hartree–Fock": 54.36, "MP2": 51.79, "CCSD(T)": 51.91, "ZBL": 38.12, "Kr–C": 33.82, "Molière": 44.96}, {"distance_Å": 1.4, "r²SCAN": 35.53, "LDA": 34.36, "PBE0": 35.8, "ωB97M-V": 36.32, "Hartree–Fock": 38.91, "MP2": 36.61, "CCSD(T)": 36.72, "ZBL": 27.02, "Kr–C": 23.25, "Molière": 30.37}, {"distance_Å": 1.5, "r²SCAN": 24.71, "LDA": 23.81, "PBE0": 25.01, "ωB97M-V": 25.49, "Hartree–Fock": 27.79, "MP2": 25.8, "CCSD(T)": 25.89, "ZBL": 19.42, "Kr–C": 16.1, "Molière": 20.61}, {"distance_Å": 1.6, "r²SCAN": 17.1, "LDA": 16.43, "PBE0": 17.42, "ωB97M-V": 17.89, "Hartree–Fock": 19.93, "MP2": 18.2, "CCSD(T)": 18.26, "ZBL": 14.14, "Kr–C": 11.21, "Molière": 14.05}, {"distance_Å": 1.8, "r²SCAN": 8.031, "LDA": 7.702, "PBE0": 8.405, "ωB97M-V": 8.867, "Hartree–Fock": 10.54, "MP2": 9.192, "CCSD(T)": 9.202, "ZBL": 7.752, "Kr–C": 5.505, "Molière": 6.608}, {"distance_Å": 2.0, "r²SCAN": 3.541, "LDA": 3.395, "PBE0": 3.933, "ωB97M-V": 4.421, "Hartree–Fock": 5.726, "MP2": 4.725, "CCSD(T)": 4.699, "ZBL": 4.42, "Kr–C": 2.742, "Molière": 3.146}, {"distance_Å": 2.2, "r²SCAN": 1.277, "LDA": 1.223, "PBE0": 1.658, "ωB97M-V": 2.163, "Hartree–Fock": 2.95, "MP2": 2.459, "CCSD(T)": 2.392, "ZBL": 2.601, "Kr–C": 1.381, "Molière": 1.513}, {"distance_Å": 2.4, "r²SCAN": -0.064, "LDA": 0.01, "PBE0": 0.346, "ωB97M-V": 0.98, "Hartree–Fock": 1.335, "MP2": 1.138, "CCSD(T)": 1.056, "ZBL": 1.57, "Kr–C": 0.701, "Molière": 0.734}, {"distance_Å": 2.6, "r²SCAN": -0.912, "LDA": -0.778, "PBE0": -0.504, "ωB97M-V": 0.148, "Hartree–Fock": 0.4, "MP2": 0.304, "CCSD(T)": 0.221, "ZBL": 0.967, "Kr–C": 0.359, "Molière": 0.358}], "closest_approach": {"about": "The turning point of a head-on collision with that energy in the centre-of-mass frame, by interpolating each method's energies.", "values": [{"energy_eV": 1, "distance_Å": {"r²SCAN": 2.234, "LDA": 2.23, "PBE0": 2.289, "ωB97M-V": 2.396, "Hartree–Fock": 2.456, "MP2": 2.426, "CCSD(T)": 2.41, "ZBL": 2.586, "Kr–C": 2.295, "Molière": 2.314}, "formulas'_errors_in_%_of_r²SCAN's_distance": {"ZBL": 15.8, "Kr–C": 2.7, "Molière": 3.6}, "of_the_methods_but_Hartree–Fock": {"spread_in_%_of_r²SCAN's_distance": 8.8, "against_ZBL": "all stop the atoms closer together"}}, {"energy_eV": 3, "distance_Å": {"r²SCAN": 2.038, "LDA": 2.028, "PBE0": 2.068, "ωB97M-V": 2.11, "Hartree–Fock": 2.195, "MP2": 2.141, "CCSD(T)": 2.136, "ZBL": 2.145, "Kr–C": 1.974, "Molière": 2.013}, "formulas'_errors_in_%_of_r²SCAN's_distance": {"ZBL": 5.3, "Kr–C": -3.1, "Molière": -1.2}, "of_the_methods_but_Hartree–Fock": {"spread_in_%_of_r²SCAN's_distance": 5.6, "against_ZBL": "all stop the atoms closer together"}}, {"energy_eV": 10, "distance_Å": {"r²SCAN": 1.743, "LDA": 1.732, "PBE0": 1.753, "ωB97M-V": 1.765, "Hartree–Fock": 1.817, "MP2": 1.775, "CCSD(T)": 1.775, "ZBL": 1.714, "Kr–C": 1.632, "Molière": 1.69}, "formulas'_errors_in_%_of_r²SCAN's_distance": {"ZBL": -1.7, "Kr–C": -6.4, "Molière": -3.0}, "of_the_methods_but_Hartree–Fock": {"spread_in_%_of_r²SCAN's_distance": 2.5, "against_ZBL": "all stop the atoms farther apart"}}, {"energy_eV": 30, "distance_Å": {"r²SCAN": 1.447, "LDA": 1.437, "PBE0": 1.449, "ωB97M-V": 1.454, "Hartree–Fock": 1.477, "MP2": 1.457, "CCSD(T)": 1.458, "ZBL": 1.369, "Kr–C": 1.332, "Molière": 1.403}, "formulas'_errors_in_%_of_r²SCAN's_distance": {"ZBL": -5.4, "Kr–C": -8.0, "Molière": -3.0}, "of_the_methods_but_Hartree–Fock": {"spread_in_%_of_r²SCAN's_distance": 1.4, "against_ZBL": "all stop the atoms farther apart"}}, {"energy_eV": 100, "distance_Å": {"r²SCAN": 1.097, "LDA": 1.092, "PBE0": 1.099, "ωB97M-V": 1.102, "Hartree–Fock": 1.11, "MP2": 1.103, "CCSD(T)": 1.103, "ZBL": 1.041, "Kr–C": 1.024, "Molière": 1.101}, "formulas'_errors_in_%_of_r²SCAN's_distance": {"ZBL": -5.1, "Kr–C": -6.7, "Molière": 0.4}, "of_the_methods_but_Hartree–Fock": {"spread_in_%_of_r²SCAN's_distance": 1.0, "against_ZBL": "all stop the atoms farther apart"}}, {"energy_eV": 300, "distance_Å": {"r²SCAN": 0.801, "LDA": 0.798, "PBE0": 0.801, "ωB97M-V": 0.802, "Hartree–Fock": 0.807, "MP2": 0.803, "CCSD(T)": 0.804, "ZBL": 0.782, "Kr–C": 0.772, "Molière": 0.841}, "formulas'_errors_in_%_of_r²SCAN's_distance": {"ZBL": -2.3, "Kr–C": -3.5, "Molière": 5.0}, "of_the_methods_but_Hartree–Fock": {"spread_in_%_of_r²SCAN's_distance": 0.8, "against_ZBL": "all stop the atoms farther apart"}}, {"energy_eV": 1000, "distance_Å": {"r²SCAN": 0.553, "LDA": 0.552, "PBE0": 0.553, "ωB97M-V": 0.554, "Hartree–Fock": 0.556, "MP2": 0.554, "CCSD(T)": 0.555, "ZBL": 0.543, "Kr–C": 0.539, "Molière": 0.581}, "formulas'_errors_in_%_of_r²SCAN's_distance": {"ZBL": -1.8, "Kr–C": -2.6, "Molière": 5.0}, "of_the_methods_but_Hartree–Fock": {"spread_in_%_of_r²SCAN's_distance": 0.6, "against_ZBL": "all stop the atoms farther apart"}}, {"energy_eV": 3000, "distance_Å": {"r²SCAN": 0.3713, "LDA": 0.3707, "PBE0": 0.3713, "ωB97M-V": 0.3714, "Hartree–Fock": 0.372, "MP2": 0.3717, "CCSD(T)": 0.3712, "ZBL": 0.3691, "Kr–C": 0.3663, "Molière": 0.38}, "formulas'_errors_in_%_of_r²SCAN's_distance": {"ZBL": -0.6, "Kr–C": -1.4, "Molière": 2.3}, "of_the_methods_but_Hartree–Fock": {"spread_in_%_of_r²SCAN's_distance": 0.3, "against_ZBL": "all stop the atoms farther apart"}}]}, "momentum_transfer_cross_section": {"about": "The classical scattering integral of 1 − cos θ over the impact area, at that energy in the centre-of-mass frame, by our own quadrature. A calculated curve counts only where it's positive, so the pair's attraction is left out. The nuclear stopping is the energy that the moving atom loses to one at rest, integrated over the impact area, and so is that area times half its loss in a head-on collision. It's for the elements' mean masses, and leaves out electronic stopping.", "values": [{"energy_eV": 100, "area_Å²": {"r²SCAN": 4.6, "LDA": 4.54, "PBE0": 4.6, "ωB97M-V": 4.62, "Hartree–Fock": 4.71, "MP2": 4.63, "CCSD(T)": 4.63, "ZBL": 4.03, "Kr–C": 3.89, "Molière": 4.43}, "formulas'_errors_in_%_of_r²SCAN's_area": {"ZBL": -12.3, "Kr–C": -15.4, "Molière": -3.6}, "nuclear_stopping": {"Al on Ba": {"energy_in_the_laboratory_eV": 120, "eV_Å²": {"r²SCAN": 151.0, "ZBL": 132.0}}, "Ba on Al": {"energy_in_the_laboratory_eV": 609, "eV_Å²": {"r²SCAN": 768.0, "ZBL": 674.0}}}}, {"energy_eV": 300, "area_Å²": {"r²SCAN": 2.52, "LDA": 2.5, "PBE0": 2.53, "ωB97M-V": 2.53, "Hartree–Fock": 2.56, "MP2": 2.54, "CCSD(T)": 2.54, "ZBL": 2.35, "Kr–C": 2.29, "Molière": 2.69}, "formulas'_errors_in_%_of_r²SCAN's_area": {"ZBL": -7.0, "Kr–C": -9.3, "Molière": 6.7}, "nuclear_stopping": {"Al on Ba": {"energy_in_the_laboratory_eV": 359, "eV_Å²": {"r²SCAN": 249.0, "ZBL": 231.0}}, "Ba on Al": {"energy_in_the_laboratory_eV": 1827, "eV_Å²": {"r²SCAN": 1270.0, "ZBL": 1180.0}}}}, {"energy_eV": 1000, "area_Å²": {"r²SCAN": 1.24, "LDA": 1.23, "PBE0": 1.24, "ωB97M-V": 1.24, "Hartree–Fock": 1.25, "MP2": 1.25, "CCSD(T)": 1.25, "ZBL": 1.18, "Kr–C": 1.16, "Molière": 1.37}, "formulas'_errors_in_%_of_r²SCAN's_area": {"ZBL": -4.6, "Kr–C": -6.4, "Molière": 10.6}, "nuclear_stopping": {"Al on Ba": {"energy_in_the_laboratory_eV": 1196, "eV_Å²": {"r²SCAN": 407.0, "ZBL": 389.0}}, "Ba on Al": {"energy_in_the_laboratory_eV": 6090, "eV_Å²": {"r²SCAN": 2070.0, "ZBL": 1980.0}}}}, {"energy_eV": 3000, "area_Å²": {"r²SCAN": 0.584, "LDA": 0.581, "PBE0": 0.584, "ωB97M-V": 0.584, "Hartree–Fock": 0.588, "MP2": 0.586, "CCSD(T)": 0.586, "ZBL": 0.574, "Kr–C": 0.565, "Molière": 0.635}, "formulas'_errors_in_%_of_r²SCAN's_area": {"ZBL": -1.8, "Kr–C": -3.2, "Molière": 8.8}, "nuclear_stopping": {"Al on Ba": {"energy_in_the_laboratory_eV": 3589, "eV_Å²": {"r²SCAN": 575.0, "ZBL": 565.0}}, "Ba on Al": {"energy_in_the_laboratory_eV": 18269, "eV_Å²": {"r²SCAN": 2930.0, "ZBL": 2880.0}}}}]}, "electronic_states": {"about": "In r²SCAN. The screening is the energy as a share of the bare nuclei's repulsion. The spin is the excess of electrons with one spin over those with the other, or 2S. Where S² is well over S(S + 1), the determinant mixes several spin states, and its spin needn't be the true ground state's. Other methods' spins are given where their lowest configuration's differs. A dipole is positive if the second atom's end is. The next configuration's energy is over the lowest's, and is given only where one that was run lies within 1 eV. It has to differ in its numbers of σ, π, δ or φ electrons, or of doubly filled orbitals.", "values": [{"distance_Å": 0.25, "screening": 0.182, "electrons": "27 σ, 29 π, 12 δ, 1 φ", "spin": 3, "S²": 3.75, "highest_filled_level_eV": -2.95, "dipole_D": 0.25, "next_configuration_eV": 0.58, "starts_tried": 24}, {"distance_Å": 0.3, "screening": 0.146, "electrons": "27 σ, 30 π, 12 δ", "spin": 3, "S²": 3.75, "highest_filled_level_eV": -3.17, "dipole_D": -0.73, "next_configuration_eV": 0.46, "starts_tried": 18}, {"distance_Å": 0.35, "screening": 0.117, "electrons": "27 σ, 30 π, 12 δ", "spin": 3, "S²": 3.76, "highest_filled_level_eV": -2.94, "dipole_D": -2.28, "next_configuration_eV": 0.38, "starts_tried": 18}, {"distance_Å": 0.4, "screening": 0.0937, "electrons": "27 σ, 30 π, 12 δ", "spin": 3, "S²": 3.76, "highest_filled_level_eV": -2.94, "dipole_D": -3.47, "spin_in_other_methods": {"MP2": 1}, "next_configuration_eV": 0.63, "starts_tried": 22}, {"distance_Å": 0.45, "screening": 0.0763, "electrons": "28 σ, 29 π, 12 δ", "spin": 1, "S²": 0.77, "highest_filled_level_eV": -2.33, "dipole_D": -1.5, "spin_in_other_methods": {"Hartree–Fock": 3}, "starts_tried": 20}, {"distance_Å": 0.5, "screening": 0.0632, "electrons": "28 σ, 30 π, 11 δ", "spin": 3, "S²": 3.76, "highest_filled_level_eV": -3.17, "dipole_D": -2.03, "next_configuration_eV": 0.6, "starts_tried": 19}, {"distance_Å": 0.6, "screening": 0.0452, "electrons": "30 σ, 29 π, 10 δ", "spin": 3, "S²": 3.76, "highest_filled_level_eV": -3.61, "dipole_D": 2.56, "starts_tried": 19}, {"distance_Å": 0.7, "screening": 0.0321, "electrons": "30 σ, 29 π, 10 δ", "spin": 3, "S²": 3.76, "highest_filled_level_eV": -3.67, "dipole_D": 4.57, "spin_in_other_methods": {"Hartree–Fock": 5}, "next_configuration_eV": 0.2, "starts_tried": 27}, {"distance_Å": 0.8, "screening": 0.023, "electrons": "29 σ, 30 π, 10 δ", "spin": 5, "S²": 8.76, "highest_filled_level_eV": -3.39, "dipole_D": 3.01, "spin_in_other_methods": {"LDA": 3, "ωB97M-V": 3, "CCSD(T)": 3}, "next_configuration_eV": 0.36, "starts_tried": 24}, {"distance_Å": 0.9, "screening": 0.017, "electrons": "29 σ, 30 π, 10 δ", "spin": 5, "S²": 8.76, "highest_filled_level_eV": -3.4, "dipole_D": 4.04, "spin_in_other_methods": {"LDA": 3, "ωB97M-V": 3, "CCSD(T)": 3}, "next_configuration_eV": 0.48, "starts_tried": 17}, {"distance_Å": 1.0, "screening": 0.0132, "electrons": "29 σ, 30 π, 10 δ", "spin": 5, "S²": 8.75, "highest_filled_level_eV": -3.23, "dipole_D": 4.35, "spin_in_other_methods": {"LDA": 3, "ωB97M-V": 3, "CCSD(T)": 3}, "next_configuration_eV": 0.28, "starts_tried": 24}, {"distance_Å": 1.1, "screening": 0.0104, "electrons": "30 σ, 30 π, 9 δ", "spin": 3, "S²": 3.79, "highest_filled_level_eV": -3.89, "dipole_D": 5.19, "next_configuration_eV": 0.3, "starts_tried": 23}, {"distance_Å": 1.2, "screening": 0.00815, "electrons": "30 σ, 30 π, 9 δ", "spin": 3, "S²": 3.8, "highest_filled_level_eV": -3.22, "dipole_D": 4.79, "next_configuration_eV": 0.43, "starts_tried": 18}, {"distance_Å": 1.3, "screening": 0.00629, "electrons": "30 σ, 31 π, 8 δ", "spin": 1, "S²": 0.79, "highest_filled_level_eV": -3.06, "dipole_D": 4.63, "spin_in_other_methods": {"Hartree–Fock": 3}, "next_configuration_eV": 0.25, "starts_tried": 15}, {"distance_Å": 1.4, "screening": 0.00474, "electrons": "30 σ, 31 π, 8 δ", "spin": 1, "S²": 0.78, "highest_filled_level_eV": -3.06, "dipole_D": 4.99, "next_configuration_eV": 0.66, "starts_tried": 14}, {"distance_Å": 1.5, "screening": 0.00354, "electrons": "30 σ, 31 π, 8 δ", "spin": 1, "S²": 0.78, "highest_filled_level_eV": -3.04, "dipole_D": 5.41, "next_configuration_eV": 0.91, "starts_tried": 14}, {"distance_Å": 1.6, "screening": 0.00261, "electrons": "30 σ, 31 π, 8 δ", "spin": 1, "S²": 0.78, "highest_filled_level_eV": -3.01, "dipole_D": 5.81, "next_configuration_eV": 0.98, "starts_tried": 14}, {"distance_Å": 1.8, "screening": 0.00138, "electrons": "30 σ, 31 π, 8 δ", "spin": 1, "S²": 0.78, "highest_filled_level_eV": -2.86, "dipole_D": 6.39, "next_configuration_eV": 0.81, "starts_tried": 14}, {"distance_Å": 2.0, "screening": 0.000675, "electrons": "30 σ, 31 π, 8 δ", "spin": 1, "S²": 0.78, "highest_filled_level_eV": -2.62, "dipole_D": 6.74, "spin_in_other_methods": {"Hartree–Fock": 3}, "next_configuration_eV": 0.53, "starts_tried": 14}, {"distance_Å": 2.2, "screening": 0.000268, "electrons": "30 σ, 31 π, 8 δ", "spin": 1, "S²": 0.78, "highest_filled_level_eV": -2.4, "dipole_D": 7.11, "spin_in_other_methods": {"Hartree–Fock": 3}, "next_configuration_eV": 0.21, "starts_tried": 16}, {"distance_Å": 2.4, "screening": -1.47e-05, "electrons": "31 σ, 30 π, 8 δ", "spin": 3, "S²": 3.76, "highest_filled_level_eV": -2.82, "dipole_D": 3.14, "next_configuration_eV": 0.24, "starts_tried": 18}, {"distance_Å": 2.6, "screening": -0.000226, "electrons": "31 σ, 30 π, 8 δ", "spin": 3, "S²": 3.75, "highest_filled_level_eV": -2.99, "dipole_D": 4.28, "next_configuration_eV": 0.62, "starts_tried": 18}]}, "convergence_with_the_basis": [{"distance_Å": 0.35, "r²SCAN_eV": {"double_zeta": 3544.1, "triple_zeta": 3499.9, "quadruple_zeta": 3487.7}, "triple_over_quadruple_in_%": 0.4}, {"distance_Å": 0.8, "r²SCAN_eV": {"double_zeta": 305.7, "triple_zeta": 300.8, "quadruple_zeta": 300.3}, "triple_over_quadruple_in_%": 0.2}, {"distance_Å": 1.4, "r²SCAN_eV": {"double_zeta": 35.86, "triple_zeta": 35.53, "quadruple_zeta": 35.46}, "triple_over_quadruple_in_%": 0.2}, {"distance_Å": 2.0, "r²SCAN_eV": {"double_zeta": 3.764, "triple_zeta": 3.541, "quadruple_zeta": 3.515}, "triple_over_quadruple_in_%": 0.7}], "against_VASP": {"about": "How close VASP's PAW files can come. These are other runs than those above: r²SCAN without spin and with Fermi smearing of 0.3 eV, for the pair and its atoms, so that both codes treat spin and occupations alike. The values are free energies. VASP had its PBE-made files, a cubic box of 11 Å and the stated cutoff. Its error is against PySCF with all electrons, and includes those of its frozen cores, its overlapping spheres, its cutoff and its box, and that of PySCF's basis. The box's reached 3.5% in tests with Cs, at 3 eV. VASP's error is given as a percentage only where the all-electron repulsion is over 3 eV. A null is a run that didn't converge or finish, as VASP's may not where its spheres overlap far.", "values": [{"distance_Å": 0.9, "all_electrons_eV": 199.6, "VASP_eV": {"Al and Ba_sv at 400 eV": 151.7, "Al_sv_GW and Ba_sv_GW at 900 eV": 206.9}, "error_in_%": {"Al and Ba_sv at 400 eV": -24.0, "Al_sv_GW and Ba_sv_GW at 900 eV": 3.7}}, {"distance_Å": 1.0, "all_electrons_eV": 138.9, "VASP_eV": {"Al and Ba_sv at 400 eV": 121.5, "Al_sv_GW and Ba_sv_GW at 900 eV": 139.6}, "error_in_%": {"Al and Ba_sv at 400 eV": -12.5, "Al_sv_GW and Ba_sv_GW at 900 eV": 0.5}}, {"distance_Å": 1.1, "all_electrons_eV": 99.76, "VASP_eV": {"Al and Ba_sv at 400 eV": 94.87, "Al_sv_GW and Ba_sv_GW at 900 eV": 101.2}, "error_in_%": {"Al and Ba_sv at 400 eV": -4.9, "Al_sv_GW and Ba_sv_GW at 900 eV": 1.4}}, {"distance_Å": 1.2, "all_electrons_eV": 71.71, "VASP_eV": {"Al and Ba_sv at 400 eV": 70.75, "Al_sv_GW and Ba_sv_GW at 900 eV": 74.42}, "error_in_%": {"Al and Ba_sv at 400 eV": -1.3, "Al_sv_GW and Ba_sv_GW at 900 eV": 3.8}}, {"distance_Å": 1.3, "all_electrons_eV": 50.85, "VASP_eV": {"Al and Ba_sv at 400 eV": 51.24, "Al_sv_GW and Ba_sv_GW at 900 eV": 52.14}, "error_in_%": {"Al and Ba_sv at 400 eV": 0.8, "Al_sv_GW and Ba_sv_GW at 900 eV": 2.5}}, {"distance_Å": 1.4, "all_electrons_eV": 35.71, "VASP_eV": {"Al and Ba_sv at 400 eV": 36.49, "Al_sv_GW and Ba_sv_GW at 900 eV": 36.24}, "error_in_%": {"Al and Ba_sv at 400 eV": 2.2, "Al_sv_GW and Ba_sv_GW at 900 eV": 1.5}}, {"distance_Å": 1.5, "all_electrons_eV": 24.9, "VASP_eV": {"Al and Ba_sv at 400 eV": 25.76, "Al_sv_GW and Ba_sv_GW at 900 eV": 25.16}, "error_in_%": {"Al and Ba_sv at 400 eV": 3.4, "Al_sv_GW and Ba_sv_GW at 900 eV": 1.1}}, {"distance_Å": 1.6, "all_electrons_eV": 17.29, "VASP_eV": {"Al and Ba_sv at 400 eV": 18.08, "Al_sv_GW and Ba_sv_GW at 900 eV": 17.45}, "error_in_%": {"Al and Ba_sv at 400 eV": 4.6, "Al_sv_GW and Ba_sv_GW at 900 eV": 0.9}}, {"distance_Å": 1.8, "all_electrons_eV": 8.227, "VASP_eV": {"Al and Ba_sv at 400 eV": 8.764, "Al_sv_GW and Ba_sv_GW at 900 eV": 8.305}, "error_in_%": {"Al and Ba_sv at 400 eV": 6.5, "Al_sv_GW and Ba_sv_GW at 900 eV": 1.0}}, {"distance_Å": 2.0, "all_electrons_eV": 3.72, "VASP_eV": {"Al and Ba_sv at 400 eV": 4.06, "Al_sv_GW and Ba_sv_GW at 900 eV": 3.782}, "error_in_%": {"Al and Ba_sv at 400 eV": 9.1, "Al_sv_GW and Ba_sv_GW at 900 eV": 1.7}}, {"distance_Å": 2.2, "all_electrons_eV": 1.402, "VASP_eV": {"Al and Ba_sv at 400 eV": 1.636, "Al_sv_GW and Ba_sv_GW at 900 eV": 1.471}}]}, "notes_on_the_results": {"doubts": ["CCSD(T) gave no result at 0.35 Å, as it or its Hartree–Fock run didn't converge, or its frozen orbitals had no gap above them in the smaller basis.", "At 0.45 Å a coupled-cluster amplitude is over 0.25, so one determinant describes the pair poorly, and MP2 and CCSD(T) are less sure there."]}, "run_times": ["a free atom's levels in PySCF, in r²SCAN and then Hartree–Fock, to choose its frozen core, 2 runs (1 atoms): 2 to 6 s each on 16 vCPUs (AMD EPYC).", "all-electron runs of a free atom in PySCF: a search of its configurations in r²SCAN, and then LDA, PBE0, ωB97M-V, Hartree–Fock, MP2 and CCSD(T), 2 runs (1 atoms): 10 to 74 s each on 16 vCPUs (AMD EPYC, Intel Xeon).", "all-electron runs of the pair at each distance in PySCF: a search of its configurations in r²SCAN, and then LDA, PBE0, ωB97M-V, Hartree–Fock, MP2 and CCSD(T) (2 atoms): 3,789 s on 32 vCPUs (AMD EPYC).", "a search of the pair's configurations, in all-electron Hartree–Fock in PySCF (2 atoms): 2,928 s on 16 vCPUs (Intel Xeon).", "all-electron r²SCAN single points without spin in PySCF, of the pair and its atoms (2 atoms): 52 s on 16 vCPUs (AMD EPYC)."]}